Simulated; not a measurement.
{"formula": "CaYAgSe3", "space_group": "P2_1/m", "property": "Seebeck coefficient against doping and temperature", "of": {"carriers": "electrons"}, "method": {"name": "Boltzmann equation at a constant relaxation time, on HSE06's bands with spin–orbit coupling, as our own script fitted them to its levels and r²SCAN's", "program": "The DFT code and BoltzTraP2 26.3.1", "known_error": "In our only tests with gaps over 1 eV in r²SCAN, on three oxides and TiCoSb, whose gaps reach 2.2 eV, it fell short of all 14 measured coefficients, typically by a third. Our checks add no k-points between the lines that a note describes, so a value can occasionally be off by several times what they show, above all where many bands cross near an edge, as in a supercell."}, "notes": ["Each mass is that of one parabolic band with as many electrons and the same conductivity or Seebeck coefficient.", "The values without an axis are for grains of all orientations side by side. In so low a symmetry the axes are the conductivity's principal ones, which are found anew at each doping and temperature.", "While one sign of carrier conducts, the coefficient depends on how the relaxation time changes with energy, and not on its length. The second set of values has scattering in proportion to the density of states, which in doped crystals missed measurements by more, nearly always falling short, and sometimes had the wrong sign.", "The highest power factor is sought among the dopings of 10¹⁷ to 10²¹ per cm³ that give the coefficient the carriers' own sign, and leave the Fermi level within 0.5 eV of the gap.", "Doping only moves the Fermi level in the static crystal's bands, which is crude at 10²¹ per cm³. Phonon drag and polarons are left out, and whether the crystal can be so doped or so heated isn't calculated.", "The remaining notes are on the crystal's structure and ground state.", "r²SCAN+rVV10 puts Cu's and Ag's filled d levels too high, so such a compound's gap is typically 0.6 to 1.1 eV too narrow, and can close."], "caution": "Some of these results are doubtful; see the notes after them.", "structure": {"cell": {"a": 8.115, "b": 4.059, "c": 9.175, "beta": 103.33}, "sites": [["Ag", "2e", 0.0929, 0.25, 0.0829], ["Ca", "2e", 0.1997, 0.25, 0.7479], ["Y", "2e", 0.6772, 0.25, 0.6696], ["Se", "2e", 0.0844, 0.25, 0.3666], ["Se", "2e", 0.5744, 0.25, 0.3464], ["Se", "2e", 0.7276, 0.25, 0.9904]], "relaxed_in": "r²SCAN+rVV10", "starting_structure": "a calculated one from the Alexandria database"}, "values": {"net_doping_per_cm3": [1e+18, 1e+19, 1e+20, 1e+21], "seebeck_coefficient_microvolt_per_K": {"300 K": [-410, -220, -76, null], "600 K": [-504, -308, -132, null], "900 K": [-556, -359, -172, null]}, "seebeck_coefficient_with_scattering_by_density_of_states_microvolt_per_K": {"300 K": [-362, -173, -44, null], "600 K": [-452, -257, -97, null], "900 K": [-507, -311, -135, null]}, "seebeck_coefficient_by_axis_microvolt_per_K": {"best conducting": {"300 K": [-410, -220, -77, null], "600 K": [-504, -308, -132, null], "900 K": [-556, -358, -172, null]}, "second": {"300 K": [-413, -222, -80, null], "600 K": [-509, -313, -137, null], "900 K": [-562, -365, -178, null]}, "third": {"300 K": [-398, -206, -42, null], "600 K": [-467, -270, -81, null], "900 K": [-507, -309, -119, null]}}, "conductivity_over_relaxation_time_1e18_per_ohm_m_s": {"300 K": [0.068, 0.67, 6.3, null], "600 K": [0.064, 0.64, 6.0, null], "900 K": [0.061, 0.61, 5.8, null]}, "conductivity_over_relaxation_time_by_axis_1e18_per_ohm_m_s": {"best conducting": {"300 K": [0.098, 0.97, 9.0, null], "600 K": [0.093, 0.92, 8.7, null], "900 K": [0.088, 0.87, 8.4, null]}, "second": {"300 K": [0.089, 0.89, 8.6, null], "600 K": [0.087, 0.87, 8.5, null], "900 K": [0.085, 0.85, 8.3, null]}, "third": {"300 K": [0.016, 0.16, 1.1, null], "600 K": [0.013, 0.12, 0.9, null], "900 K": [0.0099, 0.096, 0.74, null]}}, "undoped_seebeck_coefficient_microvolt_per_K": {"900 K": -326}, "undoped_seebeck_coefficient_with_scattering_by_density_of_states_microvolt_per_K": {"900 K": -713}, "undoped_seebeck_coefficient_by_axis_microvolt_per_K": {"best conducting": {"900 K": -28}, "second": {"900 K": -792}, "third": {"900 K": -492}}, "undoped_conductivity_over_relaxation_time_1e18_per_ohm_m_s": {"900 K": 0.00054}, "undoped_conductivity_over_relaxation_time_by_axis_1e18_per_ohm_m_s": {"best conducting": {"900 K": 0.00096}, "second": {"900 K": 0.00059}, "third": {"900 K": 7.6e-05}}, "undoped_carriers_of_each_sign_per_cm3": {"900 K": 6000000000000000.0}, "fermi_level_above_the_conduction_band_bottom_eV": {"300 K": [-0.06, 0.01, 0.14, null], "600 K": [-0.17, -0.05, 0.12, null], "900 K": [-0.31, -0.13, 0.09, null]}, "conductivity_mass_in_electron_masses": {"300 K": [0.42, 0.42, 0.45, null], "600 K": [0.44, 0.44, 0.47, null], "900 K": [0.46, 0.47, 0.49, null]}, "seebeck_mass_in_electron_masses": {"300 K": [0.52, 0.53, 0.57, null], "600 K": [0.54, 0.54, 0.55, null], "900 K": [0.54, 0.54, 0.54, null]}, "highest_power_factor_over_relaxation_time_1e10_W_per_m_K2_s": {"300 K": 3.9, "600 K": 11, "900 K": 17}, "doping_at_that_power_factor_per_cm3": {"300 K": 4e+19, "600 K": 9e+19, "900 K": 1e+20}, "seebeck_coefficient_at_that_power_factor_microvolt_per_K": {"300 K": -125, "600 K": -142, "900 K": -152}, "gap_of_these_bands_eV": 1.52}, "ground_state": {"method": "r²SCAN+rVV10", "program": "dft", "energy_above_hull_meV_per_atom": 36, "magnetic_order": "none"}, "notes_on_the_results": {"notes": ["The bands are r²SCAN's, corrected by a fit to HSE06's own levels at 38 k-points. Near the edges the fit misses a point that is left out of it by about 2 meV, on average.", "The bands have a gap of 1.52 eV, against a gap of 1.07 eV in r²SCAN with spin–orbit coupling.", "Within 0.3 eV of their bottom, the conduction bands have minima at the zone-boundary point k = (0, 0, 0.5) (one valley). Here k is in the reciprocal axes of the conventional cell. Valleys with a barrier of under 15 meV between them count as one. Where two bands cross, the interpolation can make the crossing look like a valley.", "The sums count the calculated bands' states within 1.2 eV of the band edges, with BoltzTraP2's limit on the Fermi function's argument (fd._FD_XMAX) set to 60. For the second set, our script finds the mean squared velocity at each energy in bins of 0.005 meV, on up to eight randomly shifted k-meshes.", "BoltzTraP2 interpolated the bands from 450 k-points that symmetry leaves distinct, and misses further points near the edges by about 1 meV. The crystal's lattice planes lie up to 8.9 Å apart, so each k-point near a band edge was put on a line of 12 across the zone, at right angles to those planes. As a check, the sums were repeated with lines of half as many, and with a Fourier series that is smoother from one line to the next, each time with other random shifts. That changes the given tables of Seebeck coefficients and conductivities by 1% or less, with a coefficient's size taken as at least 86 μV/K and at most 500.", "The undoped values hang on the gap, and the coefficient above all on the assumption that electrons and holes have the same relaxation time. At 900 K they hold only for a perfect crystal, since a real one's defects can outnumber so few carriers. At 300 and 600 K so few carriers cross the gap that they aren't given.", "A null Seebeck coefficient at one doping is where the Fermi level would lie over 0.5 eV beyond the gap, which wasn't calculated."]}, "run_times": {"this_property": ["r²SCAN single point, 2 runs (12 atoms): 13 s (36 k-points) and 27 s (144 k-points) on 4 vCPUs (AMD EPYC).", "r²SCAN single point with band energies (12 atoms, 36 k-points, bands at 93 k-points): 13 s on 16 vCPUs (AMD EPYC).", "r²SCAN single point with band energies (12 atoms, 36 k-points, bands at 22 k-points): 15 s on 4 vCPUs (AMD EPYC).", "r²SCAN+SOC single point with band energies, 6 runs (12 atoms, 36 k-points): from 18 s (bands at 8 k-points) to 1.8 min (bands at 83 k-points) on 16 vCPUs, summing to 6.0 min.", "Gaussian-process model of a hybrid's correction to the bands, 3 runs: 1 to 2 s each on 4 vCPUs (AMD EPYC), summing to 4 s.", "HSE06+SOC single point with band energies, 3 runs (12 atoms, 12 k-points, light settings): from 1.7 min (bands at 12 k-points) to 4.3 min (bands at 9 k-points) on 16 vCPUs, summing to 9.5 min.", "r²SCAN+SOC single point with band energies, 3 runs (12 atoms, 36 k-points): from 64 s (bands at 63 k-points) to 88 s (bands at 64 k-points) on 16 vCPUs (Intel Xeon), summing to 3.7 min.", "BoltzTraP2, band interpolation and Boltzmann transport, 3 runs (12 atoms, 9 bands): from 9 s to 11 s (both of those: 450 irreducible k-points) on 4 vCPUs (AMD EPYC), summing to 31 s.", "BoltzTraP2, band interpolation and search for valleys (12 atoms, 9 bands, 265 irreducible k-points): 4 s on 4 vCPUs (AMD EPYC).", "Together these used 5.3 vCPU-hours."]}}